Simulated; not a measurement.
{"subject": "Diffusion of one Ir adatom on W(110)", "series": ["Adatoms on W(110), in which the adatom changes", "Ir adatoms on metals' bcc (110) faces, in which the substrate's metal changes"], "substrate": "The cell has W₆₄ and one adatom, in 10.95 × 10.95 Å at 109°, and is 22.2 Å high. It was cut from the bcc crystal (a = 3.162 Å in r²SCAN+rVV10), with close-packed rows along x, and its lowest 32 atoms are held. The clean slab was relaxed in each semilocal method, also from one random shake, which found nothing lower by over 0.02 eV. No other reconstruction was tried, whatever the real face does.", "method": {"r²SCAN+rVV10": "Plane-wave PAW in the DFT code, with a cutoff of 570 eV (the middle of a smooth one), 3 × 3 k-points centred on Γ, Gaussian smearing of 0.15 eV extrapolated to zero, and a dipole correction. Sites and saddles were run without spin, unless a test of each found a lower magnetic state. Each site and saddle is converged to 0.03 eV/Å on DFT's own forces, and each saddle's DFT curvature along its path is negative or nearly zero, unless a doubt says otherwise. Forces had an SCF tolerance of 1e-6 eV an atom, which is looser than the default. Each energy had the default, and the program's search for lower electronic states.", "PBEsol": "Converged in the same way at its own lattice constant (-0.2%), with a cutoff of 420 eV. Its points began at r²SCAN+rVV10's, and it had no search of its own for other sites or paths.", "RPBE": "Converged in the same way at its own lattice constant (+1.1%), with a cutoff of 420 eV. Its points began at r²SCAN+rVV10's, and it had no search of its own for other sites or paths.", "search": "The learned potential PET-MAD-S v1.6.0 and then PET-OMAD-S v1.0.0, corrected to this case's 10 r²SCAN+rVV10 points, proposed the structures. From 6 unlike places it found 1 site and traced 2 paths between sites, and 2 exchanges with one surface atom, of which DFT followed the lowest if it came within about 0.6 eV of the hops. Every energy here is DFT's, but which sites a saddle joins, and the stability of each point in other directions, rest on that corrected potential. An exchange that DFT didn't follow can still end far below the adatom's lowest site.", "left_out": "The energies have no zero-point or thermal part, and no spin–orbit coupling. The cell is neutral, and the surface has no defects but those named."}, "known_errors": ["Against 87 measured barriers on flat faces, mostly of metals, r²SCAN+rVV10's median error is 26% (0.08 eV), more often too high than too low, which misses our mark of 20%. Between cases that share an adatom or a substrate and differ by over 0.1 eV, it has the right order in 169 of 186 pairs, with a mean error of 47% of the mean difference. The measurements have errors too, and those of different laboratories sometimes differ severalfold. On the 67 that all three have, the median errors are 25% in r²SCAN+rVV10, 26% in PBEsol and 19% in RPBE.", "Against 26 measured adsorption energies of metal atoms, nearly all on metals, r²SCAN+rVV10's median error is 26% (0.53 eV; always guessing the measured median gives 15%), and it binds too strongly in 21. That misses our mark of 10%.", "A harder search from other starts, begun on another potential, was made for 24 random cases of this sort. It changed none of 31 barriers by over 0.03 eV, and 2 more had a value in only one of the searches. Rearranged structures are only met by chance, and it met one over 0.1 eV below the usual search's lowest in 1 of those cases. In one its lowest site was 1.6 eV (20%) higher.", "In 15 random cases on flat metals, two more layers with a finer k-mesh and more vacuum changed barriers by a mean of 0.01 eV (2% of their mean size) and at most 0.03 eV, and adsorption energies by a mean of 0.04 eV (1% or less of their mean size) and at most 0.14 eV. In 1 case the larger cell gave no barrier. In one more the two cells' lowest sites were unlike structures, 2.8 eV apart.", "In 11 random cases on flat metals, a wider cell changed barriers by a mean of 0.01 eV (3% of their mean size) and at most 0.07 eV, and adsorption energies by a mean of 0.04 eV (1% of their mean size) and at most 0.11 eV. In one more the two cells' lowest sites were unlike structures, 1.1 eV apart."], "meanings": "An adsorption energy is from the clean slab and the free atom, and is negative where the atom binds. A barrier for hopping is the highest saddle on the lowest route that was found from the adatom's lowest site to a copy of it, less that site's energy. A structure counts as rearranged, and not as a site, if an atom of the slab has left its place, or if the adatom lies over 2 Å below where it would touch the slab from above (by covalent radii).", "energies_eV": {"barrier for hopping, in the easiest direction": {"r²SCAN+rVV10": 0.925, "PBEsol": 0.911, "RPBE": 0.829}, "adsorption energy": {"r²SCAN+rVV10": -7.855, "PBEsol": -8.526, "RPBE": -7.085}}, "agreement_between_methods": ["The barrier for hopping spans 0.096 eV among these 3 methods, or 11% of their mean size.", "The adsorption energy spans 1.441 eV among these 3 methods, or 18% of their mean size.", "They agree on the sign of each energy that more than one of them gives."], "rates_per_second": {"about": "At 25, 100, 250 and 400 °C, for crossing one copy of that saddle from the site that its barrier counts from, by transition-state theory with no tunnelling or recrossing. Every method takes r²SCAN+rVV10's prefactors, which treat the adatom alone, on a held slab, as a quantum harmonic oscillator. The prefactors haven't been checked against measurements, and an error of 0.1 eV in a barrier changes a rate 49-fold at 25 °C and 5.6-fold at 400 °C.", "hopping, in the easiest direction": {"prefactor": "1.0e12, 1.0e12, 1.0e12, 1.0e12 (from vibrations of 1.1, 3.1 and 5.2 THz at the site, and 3.2 and 5.4 THz across the saddle)", "r²SCAN+rVV10": "2.3e-4, 3.3e-1, 1.2e3, 1.2e5", "PBEsol": "4.1e-4, 5.0e-1, 1.7e3, 1.5e5", "RPBE": "9.9e-3, 6.5e0, 1.0e4, 6.3e5", "fastest_over_slowest": "42, 20, 8.4, 5.2"}}, "routes_in_r²SCAN+rVV10": {"barrier for hopping, in the easiest direction": "Routes of this height span the whole plane. On the corrected potential one of them has 1 move, of 2.7 Å, and advances by (2.7, 0.0) Å."}, "sites_and_saddles_in_r²SCAN+rVV10": {"lowest site": {"place": "a long bridge (the lattice's own site)", "nearest_neighbours_A": "2 W at 2.44, 2 W at 2.82", "height_over_the_clean_slab's_outermost_atom_A": 1.82, "most_displaced_atom_of_the_slab": "W, by 0.09 Å", "adatom's_Bader_charge_e": -0.89, "adatom's_Hirshfeld_moment_muB": 0.0, "change_in_the_work_function_eV": -0.28, "atoms_around_the_adatom_A": "Ir 0.00 0.00 0.00; W 0.96 1.36 -1.78; W -0.96 -1.36 -1.78; W -1.80 1.27 -1.75; W 1.80 -1.27 -1.75; W 0.00 0.00 -3.97"}, "saddle of the hop": {"energy_over_the_lowest_site_eV": 0.925, "place": "a short bridge", "nearest_neighbours_A": "2 W at 2.38", "height_over_the_clean_slab's_outermost_atom_A": 1.89, "most_displaced_atom_of_the_slab": "W, by 0.10 Å", "adatom's_Bader_charge_e": -0.83, "adatom's_Hirshfeld_moment_muB": 0.0, "change_in_the_work_function_eV": -0.23, "adatom's_rough_share_of_the_motion_along_the_path": 0.94, "atoms_around_the_adatom_A": "Ir 0.00 0.00 0.00; W -0.48 1.39 -1.87; W 0.48 -1.39 -1.87; W 2.27 1.28 -1.83; W -2.27 -1.28 -1.83; W 3.20 -1.31 -1.87; W -3.20 1.31 -1.87"}}, "clean_surface": {"work_function_eV": {"r²SCAN+rVV10": 4.98, "PBEsol": 4.91, "RPBE": 4.67}, "top_layer's_d_band_centre_from_the_Fermi_level_eV": {"r²SCAN+rVV10": {"W": 0.0}}}, "free_atom": {"moment_muB": {"r²SCAN+rVV10": 3.0, "PBEsol": 3.0, "RPBE": 3.0}}, "run_times": ["r²SCAN+rVV10 relaxation of a bulk metal in the DFT code (1 atoms): 9 s on 8 vCPUs (AMD EPYC).", "r²SCAN+rVV10 relaxation of a clean slab (64 atoms): 432 s on 16 vCPUs (AMD EPYC).", "search for sites and paths on the learned potential PET-MAD-S v1.6.0 (65 atoms): 140 s on 8 vCPUs (AMD EPYC).", "r²SCAN+rVV10 single points that steer the search in the DFT code, 3 runs (65 atoms): 50 to 216 s each on 16 vCPUs (AMD EPYC).", "search for sites and paths on the learned potential PET-OMAD-S v1.0.0, corrected to the DFT points so far, 5 runs (65 atoms): 50 to 159 s each on 8 vCPUs (AMD EPYC, Intel Xeon).", "r²SCAN+rVV10 points that settle a minimum, and its search for lower states, in the DFT code (65 atoms): 521 s on 16 vCPUs (AMD EPYC).", "r²SCAN+rVV10 points that settle a saddle, and its search for lower states, in the DFT code (65 atoms): 723 s on 16 vCPUs (AMD EPYC).", "r²SCAN+rVV10 single point of a clean slab, with the search for lower states, in the DFT code (64 atoms): 487 s on 16 vCPUs (AMD EPYC).", "r²SCAN+rVV10 states of a free atom in the DFT code (1 atoms): 242 s on 8 vCPUs (AMD EPYC).", "r²SCAN+rVV10 single points for the adatom's vibrations in the DFT code, 2 runs (65 atoms): 310 to 375 s each on 16 vCPUs (AMD EPYC).", "PBEsol relaxation of a bulk metal in the DFT code (1 atoms): 8 s on 8 vCPUs (AMD EPYC).", "PBEsol relaxation of a clean slab, 2 runs (64 atoms): 22 to 196 s each on 16 vCPUs (AMD EPYC).", "PBEsol single point of a clean slab, with the search for lower states, in the DFT code (64 atoms): 198 s on 16 vCPUs (AMD EPYC).", "PBEsol states of a free atom in the DFT code (1 atoms): 30 s on 8 vCPUs (AMD EPYC).", "PBEsol points that settle a minimum, and its search for lower states, in the DFT code (65 atoms): 164 s on 16 vCPUs (AMD EPYC).", "PBEsol points that settle a saddle, and its search for lower states, in the DFT code (65 atoms): 196 s on 16 vCPUs (AMD EPYC).", "RPBE relaxation of a bulk metal in the DFT code (1 atoms): 7 s on 8 vCPUs (AMD EPYC).", "RPBE relaxation of a clean slab, 2 runs (64 atoms): 18 to 209 s each on 16 vCPUs (AMD EPYC).", "RPBE single point of a clean slab, with the search for lower states, in the DFT code (64 atoms): 231 s on 16 vCPUs (AMD EPYC).", "RPBE states of a free atom in the DFT code (1 atoms): 49 s on 8 vCPUs (AMD EPYC).", "RPBE points that settle a minimum, and its search for lower states, in the DFT code (65 atoms): 187 s on 16 vCPUs (AMD EPYC).", "RPBE points that settle a saddle, and its search for lower states, in the DFT code (65 atoms): 224 s on 16 vCPUs (AMD EPYC)."]}